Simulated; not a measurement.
{"formula": "Rh2MnGa", "space_group": "Fm-3m", "property": "surface energy and work function", "of": {"face": "(1 1 1)", "terminations": ["half a plane of Rh, with Ga at 0.86 Å beneath it as cut", "half a plane of Rh, with Mn at 0.88 Å beneath it as cut"]}, "method": {"name": "r²SCAN on a slab", "program": "dft", "known_error": "In our r²SCAN tests on four faces of Fe and Ni, work functions were 0.25 to 1.0 eV too low, and Fe's mean surface energy matched measurement; other magnets' are untested."}, "notes": ["The slab was started in the crystal's magnetic order, and no other was tried at the face.", "The surface stress is rough: in our test on one face of a metal, it went from 0.8 to 1.9 N/m with the mesh and the thickness.", "The moments are sizes, for each element's outermost atoms, however deep those lie. Each is within a sphere whose radius is about 0.4 of its atom's shortest bond, so a change in that bond at the face changes the value by that alone.", "The cut leaves half of one plane on each side, and a face that ends in a whole plane can have very different values.", "The slab's two sides differ, so its energy and stress are their means, and any pair of numbers is in the order of the terminations.", "The slab is bare and stoichiometric. A learned potential (PET-OMat) chose its cut and starting positions, from which r²SCAN relaxed it, with its middle held. A reconstruction may have been missed, and no other thickness was tried.", "The remaining notes are on the crystal's structure and ground state.", "r²SCAN can give a metal moments that are too large, or that the real one lacks, and can choose the wrong order."], "caution": "The crystal's structure or ground state is in some doubt; see the notes after the results.", "structure": {"cell": {"a": 6.025}, "sites": [["Rh", "8c", 0.25, 0.25, 0.25], ["Mn", "4a", 0, 0, 0], ["Ga", "4b", 0.5, 0.5, 0.5]], "relaxed_in": "r²SCAN", "starting_structure": "a calculated one from the Open Quantum Materials Database", "slab": {"atoms": 32, "thickness_A": 13.9, "surface_cell": {"a": 4.26, "b": 7.37, "gamma": 90.0}}}, "values": {"mean_surface_energy_J_per_m2": 2.32, "work_function_eV": [4.61, 4.24], "mean_tensile_surface_stress_averaged_over_directions_N_per_m": 2.1, "outer_atoms_move_out_from_slab_middle_A": [{"Rh": -0.27}, {"Rh": -0.26}], "moment_within_spheres_of_topmost_atoms_μB": [{"Mn": 3.69}, {"Mn": 4.12}], "their_moment_within_spheres_in_the_crystal_μB": [{"Mn": 3.88}, {"Mn": 3.88}]}, "ground_state": {"method": "r²SCAN", "program": "dft", "energy_above_hull_meV_per_atom": 0, "magnetic_order": "antiferromagnetic"}, "notes_on_the_results": {"notes": ["The cut breaks 19.1 Mn–Ga (3.01 Å), 19.1 Rh–Ga (2.60 to 2.62 Å), 19.1 Rh–Mn (2.61 Å) and 19.1 Rh–Rh (3.00 to 3.02 Å) bonds per nm², for the two new faces together.", "Another cut of this face gives 2.24 J/m², as the mean of its two sides.", "Another cut of this face gives 2.26 J/m².", "The remaining notes are on the crystal's structure and ground state.", "In its magnetic order, a distortion strains the crystal by up to 0.2%, which is averaged out in the structure that is given."]}, "run_times": {"this_property": ["The learned potential PET-OMat, first guess at the structure, which DFT may not use (8 atoms): 10 s on 4 vCPUs (Intel Xeon).", "The learned potential PET-OMat, screening and relaxations of candidate slabs, 3 runs (at most 96 atoms): from 45 s (1 face) to 68 s (8 faces) on 16 vCPUs, summing to 2.8 min.", "r²SCAN relaxation in a fixed cell, 5 runs (spin-polarised, cell with vacuum): from 43 s (16 atoms, 81 k-points, 4 steps) to 4.5 min (32 atoms, 45 k-points, 5 steps) on 16 vCPUs (Intel Xeon), summing to 11 min.", "r²SCAN single point, 9 runs (spin-polarised): from 18 s (8 atoms, 1,690 k-points) to 4.7 min (32 atoms, 104 k-points, cell with vacuum) on 16 vCPUs (Intel Xeon), summing to 19 min.", "Together these used 8.7 vCPU-hours.", "These runs were for 5 cuts of its faces together."]}}